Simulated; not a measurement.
{"formula": "Ti5NiPd4", "space_group": "P4/mmm", "property": "optical response and colour of a metal", "method": {"name": "r²SCAN", "program": "dft", "known_error": "In our tests on 21 metals, its reflectance near 633 nm missed the measured one by 4 percentage points in the median, but by 19 to 28 in copper, TiN and AuAl₂, and in an earlier test by 38 in VN."}, "notes": ["The spectrum is that of independent particles, without local fields or spin–orbit coupling. The free electrons' damping isn't calculated, but taken as 0.1 eV. The transitions between bands are smeared by 0.1 eV, and their lifetimes, which would smooth peaks and dips, are left out.", "A reflectance is a flat surface's at normal incidence, and the colour is that of its mirror reflection in daylight. They and ε are means over polarisations. The film is free-standing and has that mean ε, and the sunlight is AM1.5G. The sphere is far smaller than the wavelength, and a value for a range is a mean over photon energy. The dip is the lowest clear local minimum from 390 to 750 nm, and its place is only rough.", "These are the figures of the magnetic order that is given, and can change much with that order. The plasma energy and colour can be far off if the moments are false.", "The lowest plasmon is taken as the first energy at which ε₁ rises through zero with an ε₂ under 2, or under 5 if that zero is sharp. The strongest peak of energy loss can lie far higher. Over 8 eV ε₁ often grazes zero, so the plasmon can be many eV wide, and another zero could have counted. Its energy hasn't been tested against measurement.", "The remaining notes are on the crystal's structure and ground state.", "r²SCAN can give a metal moments that are too large, or that the real one lacks, and can choose the wrong order."], "caution": "The crystal's structure or ground state is in some doubt; see the notes after the results.", "values": {"unscreened_plasma_energy_of_free_electrons_eV": 4.34, "least_unscreened_plasma_energy_over_polarisations_eV": 4.11, "polarisation_of_plasmon_and_onset": "none, as they are those of the mean ε", "lowest_plasmon_eV": 11.58, "interband_onset_eV": null, "reflectance_percent": {"450 nm": 46, "550 nm": 48, "633 nm": 54, "650 nm": 55}, "permittivity_at_633_nm": {"ε1": -3.7, "ε2": 15}, "dip_in_reflectance": {"wavelength_nm": 430, "reflectance_percent": 45}, "interband_ε2": {"0.5 eV": 91, "0.75 eV": 49, "1 eV": 34, "1.25 eV": 28, "1.5 eV": 21, "2 eV": 15, "3 eV": 14, "5 eV": 11}, "plasmonic_quality_−ε1/ε2_at_633_nm": 0.25, "colour_CIELAB": {"L*": 75, "a*": 3, "b*": 3, "C*": 5}, "sunlight_absorbed_by_an_opaque_piece_percent": 38, "daylight_through_a_10_nm_film_percent": 31, "width_of_hyperbolic_range_eV": 0.0, "absorption_of_a_small_sphere_in_water_um2_per_um3": {"400 to 700 nm": 17, "700 to 1350 nm": 5.5}, "mean_interband_ε2_from_800_to_2500_nm": 40}, "structure": {"cell": {"a": 2.828, "c": 18.769}, "sites": [["Ti", "1a", 0, 0, 0], ["Ti", "2g", 0, 0, 0.2054], ["Ti", "2g", 0, 0, 0.4111], ["Ni", "1d", 0.5, 0.5, 0.5], ["Pd", "2h", 0.5, 0.5, 0.1029], ["Pd", "2h", 0.5, 0.5, 0.3081]], "relaxed_in": "r²SCAN", "starting_structure": "a calculated one from the Alexandria database"}, "ground_state": {"method": "r²SCAN", "program": "dft", "energy_above_hull_meV_per_atom": 26, "magnetic_order": "ferrimagnetic", "kind_of_order_is_decided_in_this_method": false}, "notes_on_the_results": {"notes": ["The free electrons' plasma energy is 4.34 eV (4.4 across c and 4.1 along c). The mean ε₁ first rises through zero at 2.34 eV, but with an ε₂ of 14 that is too damped to count as a plasmon. The lowest zero that is sharp, or has little loss, is the plasmon at 11.58 eV.", "The mean ε₂ of the transitions between bands is already over 1 at 0.3 eV, the lowest energy that is looked at, so no onset is given. A clear window, in which it stays under 1 just above the plasmon, is looked for only where the plasmon lies under 5 eV.", "At 633 nm, depending on the polarisation, it reflects 57% across c and 48% along c, a contrast of 9 points.", "The absorption of a small sphere of it in water has no strong, clear peak between 0.5 and 5 eV, but rises to 51 μm² per μm³ by 5 eV. The sphere's plasmon needs ε₁ near −3.5 and a small ε₂.", "From 3.05 eV to 4.73 eV, ε₁ is negative for one polarisation and positive for another, and that is the widest of several such stretches. But to count as hyperbolic it has to be larger in size than ε₂ in both, and no such range is 0.05 eV wide. Within that stretch it comes nearest at 4.12 eV, where ε is −3.5 + 12i across c and 4.5 + 13i along c.", "The remaining notes are on the crystal's structure and ground state.", "The magnetic order is undecided, since the lowest states are too close to rank with confidence."]}, "run_times": {"this_property": ["r²SCAN single point with independent-particle optics (10 atoms, 576 k-points, 288-point k-mesh for the optics, 175 bands, k·p interpolation between the k-points, spin-polarised): 7.9 min on 4 vCPUs (AMD EPYC)."]}}